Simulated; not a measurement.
{"formula": "Rh2Pt8Sb", "space_group": "C2/m", "property": "electric field gradients and quadrupole couplings", "method": {"name": "r²SCAN", "program": "dft", "known_error": "These runs use the DFT code's usual PAW data, as the ground state did."}, "notes": ["The gradients are for atoms at rest. Vzz is the tensor's principal value of largest size. A coupling is the size of eQVzz/h, for the isotope's tabulated quadrupole moment Q (Stone, IAEA, INDC(NDS)-0833, 2021). A site's number counts its element's sites in the structure's order.", "Spin–orbit coupling is left out, which can move the gradients at and beside Pt and Sb. In our tests it moved some heavy elements' by next to nothing, and Bi's in Bi₂Se₃ by over half.", "The gradients are those of the magnetic state, whose order, uneven filling of the orbitals or slight distortion can give a site a gradient or an asymmetry that the structure's symmetry forbids. Where it makes a site's atoms differ, the largest is given. An NQR line leaves out the hyperfine field of that order, which would split it.", "The remaining notes are on the crystal's structure and ground state.", "The magnetic orders were compared without spin–orbit coupling, which is strong on Rh, and can change which is lowest.", "r²SCAN can give a metal moments that are too large, or that the real one lacks, and can choose the wrong order."], "caution": "Some of these results are doubtful; see the notes after them.", "structure": {"cell": {"a": 14.262, "b": 3.957, "c": 6.259, "beta": 105.09}, "sites": [["Rh", "4i", 0.2748, 0, 0.3675], ["Pt", "4i", 0.0944, 0, 0.4545], ["Pt", "4i", 0.1835, 0, 0.9147], ["Pt", "4i", 0.3604, 0, 0.8093], ["Pt", "4i", 0.4524, 0, 0.2743], ["Sb", "2a", 0, 0, 0]], "relaxed_in": "r²SCAN", "starting_structure": "a calculated one from the Alexandria database"}, "values": {"sites": {"Rh": {"Vzz_1e21_V_per_m2": -1.55, "asymmetry": 0.15}, "Pt1": {"Vzz_1e21_V_per_m2": 5.17, "asymmetry": 0.02, "Vzz_axis": "at 52° to its shortest bond (to Rh)"}, "Pt2": {"Vzz_1e21_V_per_m2": 4.84, "asymmetry": 0.12, "Vzz_axis": "along its bonds to Pt and Sb"}, "Pt3": {"Vzz_1e21_V_per_m2": -9.65, "asymmetry": 0.2, "Vzz_axis": "at 49° to its shortest bond (to Rh)"}, "Pt4": {"Vzz_1e21_V_per_m2": -8.22, "asymmetry": 0.3, "Vzz_axis": "at 53° to its shortest bond (to Rh)"}, "Sb": {"Vzz_1e21_V_per_m2": -2.08, "asymmetry": 0.2, "isotope": "121Sb", "quadrupole_coupling_size_MHz": 27.4, "highest_NQR_line_MHz": 8.15}}}, "ground_state": {"method": "r²SCAN", "program": "dft", "energy_above_hull_meV_per_atom": 60, "magnetic_order": "ferromagnetic"}, "notes_on_the_results": {"notes": ["By Löwdin's projections in the DFT code, Pt1's d orbitals hold 8.97 electrons, and dxy + dx²−y² − (dxz + dyz)/2 − dz² is −0.02, with z along the axis of Vzz; Pt3's d orbitals hold 9.00 electrons, and dxy + dx²−y² − (dxz + dyz)/2 − dz² is +0.01, with z along the axis of Vzz; Pt4's d orbitals hold 9.02 electrons, and dxy + dx²−y² − (dxz + dyz)/2 − dz² is 0.00, with z along the axis of Vzz. These counts move charge from anions to cations, so they compare only between sites with like neighbours, and to about 0.03 electron. A positive imbalance makes Vzz more positive, but uneven p orbitals, which aren't counted, often outweigh it.", "The gradient at Pt1, Pt2, Pt3 and Pt4 is what is left of large parts that cancel.", "At Rh and Sb, a coarser mesh of k-points may change the gradient by up to a quarter, or by 0.04 × 10²¹ V/m² where it is small.", "We haven't compared a gradient at Pt1, Pt2, Pt3 and Pt4 with measurement, so the known error doesn't cover it."]}, "run_times": {"this_property": ["r²SCAN single point with electric field gradients (11 atoms, 1,250 k-points, spin-polarised): 1.7 min on 16 vCPUs (Intel Xeon).", "r²SCAN single point with electric field gradients on a coarser k-mesh as a check (11 atoms, 600 k-points, spin-polarised): 74 s on 16 vCPUs (Intel Xeon).", "r²SCAN single point (11 atoms, 588 k-points, spin-polarised): 1.8 min on 16 vCPUs (Intel Xeon).", "Together these used 76 vCPU-minutes."]}}